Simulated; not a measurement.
{"step": "CH2CC* → CHCC* + H*", "face": "tetragonal MoSi₂(112)", "about": "Part of a network of reactions for the thermal atomic layer deposition of MoSi2 on itself. The slab was cut from the crystal at rev-vdW-DF2's lattice (a = 3.215, c = 7.867 Å), and is 8.3 Å thick, with its lowest 57% of atoms held and Si outermost. In rev-vdW-DF2 it had the lowest surface energy of 19 endings of 9 low-index faces that aren't polar, each in its smallest cell, at chemical potentials midway between those of the film's equilibria with its two neighbouring solids. In rev-vdW-DF2's tests of this slab with Cl, CO and an adatom, a finer k-mesh than the energies' moved an energy of adsorption by up to 0.02 eV (1.8%), a wider cell (where the site was the same) by 0.03 eV (2.3%), and more held layers by 0.09 eV (7.4%), where the percentages are of those energies' mean size. Its outer atoms shift off their symmetric places, in patterns that lie within 0.02 eV a cell of one another. The film is taken to be this form of the crystal, though it may grow in another, or be amorphous.", "method": "Plane-wave PAW DFT in our DFT code. rev-vdW-DF2 made the structures and vibrations, from starts that learned potentials proposed, and r²SCAN+rVV10, optB88-vdW and RPBE are single points on those structures. optB88-vdW is close kin to rev-vdW-DF2, so their agreement shows little, and RPBE has no dispersion, so it binds large fragments too weakly. A star marks what is adsorbed. Each fragment is alone in its cell on a clean face, where a film that grows is crowded and rough. Energies are electronic, with no zero-point energy unless they say so. The slab is Mo24Si60, with its lowest 48 atoms held, in a cell of 1.24 nm² by 25 Å, with a dipole correction. Its k-mesh is 2×2 shifted for structures and 3×3 for energies, which are extrapolated from a Gaussian smearing of 0.2 eV. Each energy had a search for lower electronic states. rev-vdW-DF2's also tested for a magnet, and the other methods have spin only where it found one. Wavenumbers are with the slab held still, so by the reduced mass the stretch of a bond to one of its atoms is too low, by up to about half where that atom is much the lighter. Reactants and products are each at their lowest found, and apart, from runs that aren't among those timed here. Atoms count as bonded within 1.22 times the sum of their covalent radii plus 0.1 Å, and hollows of different stacking aren't told apart.", "search": "The learned potential PET-MAD began 18 scans and 40 guesses with the bonds half made, and refined the lowest, which it also tried at 24 other places. Another learned potential climbed from 32 copies of the lowest tops. DFT tried 1 of the lowest paths, and a lower one may exist. Moves between sites and conformers are taken to be faster than the step. One calculator jumped between all these structures, which is the likely cause of any warning on its trajectory's energy.", "known_errors": ["Against 15 barriers of small molecules on Ru, Rh, Ir and NiAl, derived from measurements (three are those of functionals that match molecular beams, one of them RPBE), the mean absolute error was 0.41 eV (46% of the mean size) in rev-vdW-DF2, 0.50 (55%) in r²SCAN+rVV10, 0.35 (39%) in optB88-vdW and 0.16 (18%) in RPBE. On average rev-vdW-DF2 put the 7 from the gas 0.56 eV (77%) too low, the 5 splittings on the surface 0.29 eV (31%) too low and the 3 recombinations 0.28 eV (22%) too high. In rev-vdW-DF2, 29 differences between them of over 0.2 eV (0.87 on average) were 58% off, and 86% had the right sign. So rev-vdW-DF2 missed our pass mark (0.2 eV and 25%, with differences under 50% off and 85% right in sign). RPBE met it. Trends between faces are barely tested. No measured case had a halogen, a precursor or a large ligand, or was on Mo or a silicide.", "A random 162 steps were searched again on PET-MAD alone, about three times as hard and from another seed. In rev-vdW-DF2 its top was over 0.1 eV lower (about 14% of a typical barrier) in 24, and that much higher in 11. Only 10 of the lower ones were converged saddles that lead to the products, and those were at most 0.5 eV lower.", "As a test of the program alone, VASP made r²SCAN+rVV10 single points on the same structures for 1099 steps of smaller fragments without spin. Its barriers differed from our DFT code's by a mean 0.004 eV (0.6% of their mean size), and by at most 0.03."], "outcome": "The top is a saddle that was converged on DFT's forces, with a negative curvature along its mode. DFT relaxations from its two sides gave the structures before and after it. Those could stop at 0.05 eV/Å, so either may be a shelf and no true minimum.", "top_above_the_reactants_eV": {"rev-vdW-DF2": 0.92, "r²SCAN+rVV10": 0.96, "optB88-vdW": 0.97, "RPBE": 1.0, "range": "0.08 eV, 8% of their mean size (0.05 eV without RPBE)"}, "reaction_energy_eV": {"rev-vdW-DF2": -0.39, "r²SCAN+rVV10": -0.47, "optB88-vdW": -0.43, "RPBE": -0.42, "range": "0.08 eV, 19% of their mean size (0.08 eV without RPBE)", "signs": "agree"}, "rates": {"about": "By transition-state theory, at kT/h over the highest in free energy of the top and the two sides, with no tunnelling, diffusion or count of equivalent paths. Where two fragments meet, a constant is per site, and is to be multiplied by both coverages. The adsorbate's atoms vibrate harmonically on a rigid slab, with imaginary modes and those under 50 cm⁻¹ raised to that, which understates the entropy of what is loosely bound.", "°C": [200, 300, 400], "forward": {"rev-vdW-DF2_zero_point_change_to_the_top_eV": -0.17, "rev-vdW-DF2_prefactor_over_the_top_at_300_°C_per_s": "6.4e+12", "log10_rate_constant_per_s": {"rev-vdW-DF2": [4.8, 6.2, 7.3], "r²SCAN+rVV10": [4.3, 5.8, 6.9], "optB88-vdW": [4.2, 5.8, 6.9], "RPBE": [3.9, 5.5, 6.6], "range": [0.9, 0.7, 0.7], "range_without_RPBE": [0.6, 0.4, 0.4]}}, "backward": {"rev-vdW-DF2_zero_point_change_to_the_top_eV": -0.08, "rev-vdW-DF2_prefactor_over_the_top_at_300_°C_per_s": "5.6e+12", "log10_rate_constant_per_s": {"rev-vdW-DF2": [-0.5, 1.9, 3.5], "r²SCAN+rVV10": [-1.7, 0.8, 2.6], "optB88-vdW": [-1.4, 1.1, 2.8], "RPBE": [-1.6, 0.9, 2.7], "range": [1.2, 1.1, 0.9], "range_without_RPBE": [1.2, 1.1, 0.9]}}}, "in_rev-vdW-DF2": {"apart": {"CH2CC*": "C to 1 Mo and 2 Si; C to 1 Mo and 1 Si; C to 1 Si", "CHCC*": "C to 1 Mo and 2 Si; C to 1 Mo and 1 Si; C to 1 Si", "H*": "H to 1 Si"}, "along_the_path": {"before": {"eV_against_the_top_on_the_structures_mesh": -0.91, "parting_C3–H4_Å": 1.1, "bonded": "C to 1 Mo and 2 Si; C to 1 Mo and 1 Si; C to 1 Si"}, "top": {"eV_against_the_top_on_the_structures_mesh": 0.0, "parting_C3–H4_Å": 1.47, "bonded": "C to 1 Mo and 2 Si; C to 1 Mo and 1 Si; C to 1 Si; H to 1 Si"}, "after": {"eV_against_the_top_on_the_structures_mesh": -0.8, "parting_C3–H4_Å": 2.86, "bonded": "C to 1 Mo and 2 Si; C to 1 Mo and 1 Si; C to 1 Si; H to 2 Si"}}, "at_the_top": {"bonds_to_the_slab_Å": {"C1–Si(s)": [1.88, 1.9], "C1–Mo(s)": [2.31], "C2–Mo(s)": [2.19], "C2–Si(s)": [2.34], "C3–Si(s)": [1.89], "H4–Si(s)": [1.82]}, "own_bonds_Å": {"C1–C2": 1.38, "C2–C3": 1.38, "C3–H5": 1.1}, "bader_charge_e": -2.37, "bader_charges_e": {"C1": -1.37, "C2": -0.35, "C3": -0.65, "H4": -0.07, "H5": 0.07}, "work_function_eV": {"clean": 4.58, "with_it": 4.39}, "d_band_centre_of_the_bonded_atoms_when_clean_eV": -0.28, "largest_move_of_a_slab_atom_Å": 0.48, "wavenumbers_cm-1": "1158i 256 338 353 401 507 592 618 741 862 949 1030 1125 1557 3023", "structure_Å": "C1 0.00 0.00 0.69; C2 -0.66 -1.19 0.93; C3 -1.58 -2.04 1.51; H4 -2.83 -1.75 0.79; H5 -1.87 -2.05 2.57; Mo(s) -0.03 -1.40 -1.16; Si(s) -0.94 1.22 -0.40; Si(s) 1.82 0.12 0.15; Si(s) -1.38 -3.24 0.07; Si(s) -4.09 -2.23 -0.43"}}, "run_times": ["a search for a fragment's poses with the learned potential PET-MAD (89 atoms): 464 s on 16 vCPUs (AMD EPYC).", "a search for a step's saddles with the learned potential PET-MAD (89 atoms): 312 s on 16 vCPUs (AMD EPYC).", "rev-vdW-DF2 search for a saddle and its ends in our DFT code, with the learned potential PET-MAD choosing the steps (89 atoms): 329 s on 16 vCPUs (AMD EPYC).", "rev-vdW-DF2 relaxation of a slab in our DFT code (84 atoms): 23 s on 16 vCPUs (AMD EPYC).", "rev-vdW-DF2 single point on a slab in our DFT code, with a search for lower electronic states, 3 runs (84 to 89 atoms): 16 to 198 s each on 16 vCPUs (AMD EPYC).", "r²SCAN+rVV10 single point on a slab in our DFT code, with a search for lower electronic states, 2 runs (84 to 89 atoms): 92 to 105 s each on 16 vCPUs (AMD EPYC).", "optB88-vdW single point on a slab in our DFT code, with a search for lower electronic states, 2 runs (84 to 89 atoms): 29 to 56 s each on 16 vCPUs (AMD EPYC).", "RPBE single point on a slab in our DFT code, with a search for lower electronic states, 2 runs (84 to 89 atoms): 27 to 41 s each on 16 vCPUs (AMD EPYC).", "searches for saddles and their ends with a learned potential, and not DFT (89 atoms): 22 s on one shared H100.", "rev-vdW-DF2 force constants of an adsorbate by finite differences in our DFT code (89 atoms): 369 s on 16 vCPUs (AMD EPYC)."]}